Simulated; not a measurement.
{"material": "amorphous Hf₀.₉Mg₀.₁O₁.₉ on InSb", "family": "amorphous insulators on silicon, germanium and other cubic channels", "design": {"channel": "InSb", "host": "Hf", "guest": "Mg", "share": 0.1, "nitrogen": 0}, "what": "one periodic stack of amorphous Hf₀.₉Mg₀.₁O₁.₉ and InSb(001), with two interfaces", "formula": "Hf55In48Mg6O128Sb40", "method": "A stack is periodic, with two abrupt interfaces on InSb(001), and has no native oxide, interlayer, hydrogen or fixed charge. Both of the channel's faces end in In. The insulator has just enough extra anions to take the electrons of the faces' cut bonds. The insulator was melted and quenched between the faces by the learned potential PET-MAD, with every mass set to 25 u, under restraints that keep the channel whole, its back bonds free of anions, the anions apart and the film unpolarised. Then r²SCAN relaxed it for up to about eight steps at one k-point, with the channel's inner planes held, and lined up the two sides by the potentials at their atoms. The insulator's edges are medians over 6 cells of the glass alone, which PET-MAD quenched and r²SCAN relaxed. They are from PBE0 with 1/ε∞ of exact exchange, in one snapshot of PET-MAD's zero-point and 300 K vibrations. The channel's edges are HSE06's at r²SCAN's lattice, with the valence edge raised as spin–orbit coupling raises r²SCAN's. The code is our DFT code, but for the channel's lattice and spin–orbit shift and the glass's ε∞, which are VASP's.", "check_against_measurements": {"summary": "This method failed its check, against internal photoemission from one group on 12 channels and photoemission from seven groups on silicon. Between channels, a change in the insulator's conduction edge over the channel's valence edge was 0.68 eV off (root mean square), where 0.5 was allowed and predicting no change gives 0.70. A change of insulator was 0.69 eV off for electrons, against 0.64, and 0.87 for holes, against 0.92. Without silica, both were about twice as far off as predicting no change. Against internal photoemission, the conduction edges of insulators other than silica lay 0.5 eV too low on silicon, on average, and 0.5 eV too high on germanium. Barriers for holes were 0.7 eV too high on average, and Al₂O₃'s and HfO₂'s on silicon 0.9 to 2.3 eV too high. Nine of the alloy channels weren't compared, SiGe among them. The channel's gap, which the barrier for electrons subtracts, is unchecked, as are the density, the permittivity and the bonds.", "properties": {}}, "caveats": ["The potential feels no long-range field, and it sets where the ions near the interface end up, and so the interface's dipole. Melting eight pairs again in r²SCAN moved their mean barriers by up to 0.7 eV, and the standard errors leave that out.", "A stack has a gap if r²SCAN gives it over 0.3 eV at its one k-point. The others are averaged in, and the mean is unsound if they are the majority.", "By our own rule, a cell is partly crystallised if its cations' strongest Bragg peak is over half a perfect crystal's. Glassy ones have 0.15 to 0.4 of it, and some lie between.", "The hybrid's gaps of these glasses can miss those of real films by about 2 eV either way. Silica's is 9.9 eV against a measured 8.9 (Afanas'ev and Stesmans, 2000)."], "caution": "Some of these results are doubtful; see the notes after them.", "this_stack": {"electron_barrier_ev": 3.238, "hole_barrier_ev": 2.738, "r2scan_gap_at_one_k_point_ev": 0.82}, "mean_of_all_stacks": {"electron_barrier_ev": 3.04, "hole_barrier_ev": 2.935, "percent_with_a_gap": 100.0}, "partly_crystallised": false, "strongest_bragg_peak_of_the_cations": 0.293, "mean_atom_of_the_channel_faces": {"bonds_to_insulator_anions": 2.25, "bonds_to_insulator_cations": 0.25, "bonds_along_the_face": 0.0, "share_with_under_four_bonds": 0.062}, "largest_force_left_ev_angstrom": 0.032, "quench_ps": 14.1, "structure_from_learned_potential": {"lattice_angstrom": [[13.113, 0.0, 0.0], [0.0, 13.113, 0.0], [0.0, 0.0, 33.406]], "sites_fractional": [["In", 0.9945, 0.9714, 0.4705], ["In", 0.2022, 0.2775, 0.499], ["In", 0.9985, 0.5262, 0.5], ["In", 0.2456, 0.6971, 0.4971], ["In", 0.4834, 0.0142, 0.4755], ["In", 0.7779, 0.2679, 0.5146], ["In", 0.4549, 0.4435, 0.4946], ["In", 0.7629, 0.7846, 0.4809], ["Sb", 0.1028, 0.3894, 0.4384], ["Sb", 0.3514, 0.1557, 0.4434], ["Sb", 0.149, 0.851, 0.4403], ["Sb", 0.3805, 0.6069, 0.4436], ["Sb", 0.6296, 0.3565, 0.4528], ["Sb", 0.8699, 0.1358, 0.446], ["Sb", 0.6175, 0.8847, 0.4347], ["Sb", 0.8676, 0.6225, 0.4434], ["In", 0.9968, 0.2471, 0.3923], ["In", 0.2527, 0.0033, 0.3946], ["In", 0.0012, 0.7478, 0.3939], ["In", 0.2457, 0.4949, 0.3921], ["In", 0.5007, 0.25, 0.3944], ["In", 0.7564, 0.0099, 0.3921], ["In", 0.4964, 0.745, 0.3918], ["In", 0.7417, 0.4904, 0.396], ["Sb", 0.125, 0.125, 0.3435], ["Sb", 0.375, 0.375, 0.3435], ["Sb", 0.125, 0.625, 0.3435], ["Sb", 0.375, 0.875, 0.3435], ["Sb", 0.625, 0.125, 0.3435], ["Sb", 0.875, 0.375, 0.3435], ["Sb", 0.625, 0.625, 0.3435], ["Sb", 0.875, 0.875, 0.3435], ["In", 0.0, 0.0, 0.2944], ["In", 0.25, 0.25, 0.2944], ["In", 0.0, 0.5, 0.2944], ["In", 0.25, 0.75, 0.2944], ["In", 0.5, 0.0, 0.2944], ["In", 0.75, 0.25, 0.2944], ["In", 0.5, 0.5, 0.2944], ["In", 0.75, 0.75, 0.2944], ["Sb", 0.125, 0.375, 0.2453], ["Sb", 0.375, 0.125, 0.2453], ["Sb", 0.125, 0.875, 0.2453], ["Sb", 0.375, 0.625, 0.2453], ["Sb", 0.625, 0.375, 0.2453], ["Sb", 0.875, 0.125, 0.2453], ["Sb", 0.625, 0.875, 0.2453], ["Sb", 0.875, 0.625, 0.2453], ["In", 0.0, 0.25, 0.1963], ["In", 0.25, 0.0, 0.1963], ["In", 0.0, 0.75, 0.1963], ["In", 0.25, 0.5, 0.1963], ["In", 0.5, 0.25, 0.1963], ["In", 0.75, 0.0, 0.1963], ["In", 0.5, 0.75, 0.1963], ["In", 0.75, 0.5, 0.1963], ["Sb", 0.125, 0.125, 0.1472], ["Sb", 0.375, 0.375, 0.1472], ["Sb", 0.125, 0.625, 0.1472], ["Sb", 0.375, 0.875, 0.1472], ["Sb", 0.625, 0.125, 0.1472], ["Sb", 0.875, 0.375, 0.1472], ["Sb", 0.625, 0.625, 0.1472], ["Sb", 0.875, 0.875, 0.1472], ["In", 0.0146, 0.9895, 0.0991], ["In", 0.2579, 0.2421, 0.0979], ["In", 0.0048, 0.4964, 0.0989], ["In", 0.2544, 0.7467, 0.097], ["In", 0.5062, 0.9953, 0.0985], ["In", 0.7403, 0.2603, 0.0987], ["In", 0.5097, 0.491, 0.0966], ["In", 0.7519, 0.7475, 0.0983], ["Sb", 0.1268, 0.3671, 0.0507], ["Sb", 0.3818, 0.1131, 0.0482], ["Sb", 0.1464, 0.8868, 0.0454], ["Sb", 0.3641, 0.5984, 0.0509], ["Sb", 0.6423, 0.3852, 0.0402], ["Sb", 0.8788, 0.1247, 0.0593], ["Sb", 0.6384, 0.8758, 0.0469], ["Sb", 0.8933, 0.636, 0.0513], ["In", 0.9617, 0.2708, 0.0095], ["In", 0.3002, 0.9689, 0.9889], ["In", 0.0337, 0.7445, 0.0018], ["In", 0.1989, 0.5093, 0.9945], ["In", 0.5364, 0.2143, 0.0063], ["In", 0.7679, 0.0242, 0.0024], ["In", 0.4697, 0.762, 0.0215], ["In", 0.7998, 0.5154, 0.9939], ["O", 0.5115, 0.7984, 0.6774], ["O", 0.3089, 0.571, 0.7191], ["Hf", 0.0838, 0.2658, 0.843], ["O", 0.2511, 0.9243, 0.802], ["Hf", 0.8382, 0.4941, 0.5801], ["O", 0.1582, 0.8432, 0.6859], ["O", 0.3072, 0.4424, 0.6095], ["O", 0.1679, 0.6657, 0.9866], ["O", 0.131, 0.9231, 0.8677], ["O", 0.6344, 0.054, 0.6053], ["O", 0.5444, 0.5914, 0.8432], ["Hf", 0.8646, 0.9079, 0.6376], ["O", 0.9092, 0.4056, 0.9815], ["O", 0.7872, 0.5932, 0.9425], ["Mg", 0.5133, 0.3134, 0.6732], ["O", 0.9429, 0.7807, 0.6634], ["Mg", 0.9032, 0.9168, 0.5478], ["Hf", 0.3871, 0.175, 0.9119], ["O", 0.9907, 0.7951, 0.9479], ["O", 0.7971, 0.0816, 0.6505], ["O", 0.3072, 0.3844, 0.5326], ["Hf", 0.8728, 0.1572, 0.9023], ["O", 0.7117, 0.5801, 0.561], ["Hf", 0.0991, 0.18, 0.6671], ["Hf", 0.5999, 0.5195, 0.5986], ["Hf", 0.0795, 0.0716, 0.5764], ["O", 0.9629, 0.0382, 0.7923], ["O", 0.8694, 0.3963, 0.5352], ["Hf", 0.0659, 0.4479, 0.6508], ["O", 0.3678, 0.6419, 0.6319], ["Hf", 0.0043, 0.3098, 0.5704], ["O", 0.597, 0.6693, 0.615], ["O", 0.1331, 0.5884, 0.7824], ["Hf", 0.3092, 0.2545, 0.7262], ["O", 0.9972, 0.5869, 0.6578], ["O", 0.3035, 0.5981, 0.554], ["O", 0.9211, 0.4801, 0.8909], ["O", 0.9181, 0.9619, 0.69], ["O", 0.9366, 0.8892, 0.8746], ["O", 0.6395, 0.3275, 0.7018], ["Hf", 0.4689, 0.7597, 0.6256], ["Hf", 0.3937, 0.6073, 0.8499], ["Hf", 0.0139, 0.8504, 0.717], ["Mg", 0.5002, 0.1308, 0.7568], ["Hf", 0.1864, 0.4852, 0.7414], ["Hf", 0.2304, 0.7167, 0.7856], ["O", 0.5975, 0.8381, 0.7473], ["O", 0.0242, 0.4111, 0.8278], ["O", 0.9082, 0.2912, 0.8736], ["O", 0.6294, 0.0888, 0.9883], ["Hf", 0.4649, 0.8336, 0.7788], ["O", 0.8907, 0.5573, 0.8181], ["O", 0.1553, 0.1207, 0.8196], ["O", 0.7188, 0.859, 0.6189], ["O", 0.1079, 0.0367, 0.6423], ["Hf", 0.6368, 0.0956, 0.926], ["Hf", 0.1973, 0.4826, 0.5606], ["Hf", 0.8613, 0.4062, 0.8375], ["O", 0.8896, 0.8664, 0.4939], ["O", 0.215, 0.9914, 0.5802], ["O", 0.2026, 0.4625, 0.6785], ["O", 0.0261, 0.3154, 0.675], ["Hf", 0.3564, 0.5, 0.6631], ["O", 0.9456, 0.2307, 0.949], ["O", 0.362, 0.7092, 0.8935], ["O", 0.5977, 0.2285, 0.7783], ["O", 0.5213, 0.3253, 0.8498], ["O", 0.2935, 0.5422, 0.9438], ["O", 0.8568, 0.3911, 0.772], ["Hf", 0.8108, 0.556, 0.7658], ["Hf", 0.6362, 0.9333, 0.5676], ["O", 0.7682, 0.9856, 0.7407], ["Hf", 0.5354, 0.1488, 0.5731], ["O", 0.6974, 0.8, 0.5401], ["Hf", 0.2304, 0.4191, 0.9025], ["O", 0.4694, 0.4344, 0.7911], ["O", 0.8309, 0.2825, 0.705], ["O", 0.1375, 0.5901, 0.5162], ["O", 0.891, 0.7972, 0.5877], ["O", 0.1551, 0.2306, 0.7264], ["O", 0.4654, 0.2368, 0.6224], ["O", 0.6714, 0.465, 0.7736], ["O", 0.0896, 0.9809, 0.7335], ["Hf", 0.9995, 0.6839, 0.6088], ["Mg", 0.7818, 0.8837, 0.8716], ["O", 0.124, 0.3828, 0.6021], ["Hf", 0.0537, 0.5643, 0.8357], ["O", 0.6822, 0.2127, 0.5638], ["Hf", 0.9669, 0.3149, 0.7345], ["Hf", 0.5875, 0.7059, 0.7122], ["Hf", 0.7971, 0.0411, 0.7985], ["O", 0.1159, 0.2001, 0.5433], ["O", 0.4577, 0.0005, 0.7881], ["O", 0.3797, 0.9656, 0.8607], ["O", 0.1984, 0.7976, 0.9172], ["O", 0.3298, 0.5873, 0.7949], ["O", 0.5166, 0.1984, 0.9451], ["O", 0.3787, 0.2108, 0.7788], ["O", 0.2574, 0.074, 0.7517], ["Hf", 0.7606, 0.828, 0.758], ["O", 0.3187, 0.3021, 0.9241], ["O", 0.0252, 0.9955, 0.5312], ["O", 0.9769, 0.669, 0.874], ["O", 0.5094, 0.4636, 0.5551], ["O", 0.9171, 0.6354, 0.7382], ["O", 0.1592, 0.5354, 0.8735], ["O", 0.3674, 0.9459, 0.5059], ["Hf", 0.2351, 0.9204, 0.7339], ["O", 0.3256, 0.8309, 0.6181], ["O", 0.1188, 0.7875, 0.6078], ["O", 0.7381, 0.7332, 0.7011], ["O", 0.1308, 0.7986, 0.7553], ["Mg", 0.7557, 0.388, 0.6715], ["O", 0.106, 0.3148, 0.8991], ["O", 0.9869, 0.1494, 0.713], ["O", 0.3606, 0.4635, 0.8644], ["Hf", 0.9858, 0.3784, 0.9269], ["O", 0.4646, 0.2557, 0.5424], ["O", 0.5281, 0.1192, 0.8787], ["Hf", 0.3743, 0.108, 0.6521], ["O", 0.079, 0.4032, 0.5304], ["O", 0.0359, 0.1967, 0.6125], ["O", 0.3615, 0.8129, 0.9794], ["O", 0.351, 0.1824, 0.852], ["O", 0.7337, 0.501, 0.8585], ["O", 0.0198, 0.1328, 0.8789], ["O", 0.7158, 0.196, 0.8924], ["O", 0.5072, 0.5743, 0.698], ["O", 0.4421, 0.1646, 0.702], ["O", 0.9312, 0.0016, 0.5997], ["Hf", 0.0929, 0.1144, 0.7627], ["O", 0.7235, 0.3237, 0.8255], ["O", 0.7871, 0.5138, 0.7029], ["O", 0.4952, 0.4378, 0.6327], ["O", 0.2219, 0.3346, 0.8422], ["Mg", 0.6434, 0.7102, 0.8317], ["Hf", 0.7867, 0.1125, 0.5904], ["Hf", 0.0114, 0.0066, 0.8479], ["Hf", 0.3514, 0.9257, 0.5613], ["Hf", 0.8251, 0.6117, 0.887], ["O", 0.3375, 0.8081, 0.7451], ["Hf", 0.1962, 0.9121, 0.6369], ["O", 0.9489, 0.5931, 0.5618], ["O", 0.3894, 0.3726, 0.6987], ["O", 0.3254, 0.0618, 0.9419], ["O", 0.3034, 0.9846, 0.6759], ["Hf", 0.7433, 0.7239, 0.5886], ["O", 0.7954, 0.1691, 0.7631], ["O", 0.1125, 0.4443, 0.9495], ["O", 0.5556, 0.0331, 0.5326], ["O", 0.6391, 0.9585, 0.8963], ["O", 0.7478, 0.7355, 0.8726], ["O", 0.8463, 0.0532, 0.8569], ["O", 0.2725, 0.7932, 0.5463], ["O", 0.8298, 0.6264, 0.6225], ["O", 0.9084, 0.8288, 0.7561], ["Hf", 0.4174, 0.3594, 0.5832], ["O", 0.0447, 0.445, 0.729], ["Hf", 0.6227, 0.2123, 0.8401], ["O", 0.6484, 0.065, 0.8202], ["Hf", 0.3661, 0.3329, 0.8223], ["Hf", 0.7154, 0.3088, 0.7533], ["O", 0.0167, 0.2428, 0.7854], ["O", 0.2734, 0.376, 0.765], ["O", 0.8861, 0.2031, 0.5598], ["O", 0.4979, 0.8567, 0.5794], ["O", 0.7241, 0.681, 0.7809], ["Hf", 0.4358, 0.5447, 0.7519], ["O", 0.5509, 0.8321, 0.8302], ["O", 0.7161, 0.4369, 0.6173], ["O", 0.5049, 0.6773, 0.7648], ["Hf", 0.8608, 0.6388, 0.6845], ["Hf", 0.3121, 0.0673, 0.8112], ["O", 0.3617, 0.7621, 0.8207], ["Hf", 0.8417, 0.0964, 0.707], ["O", 0.9312, 0.4064, 0.6134], ["O", 0.1673, 0.735, 0.8394], ["Hf", 0.0462, 0.795, 0.8944], ["Hf", 0.6048, 0.4504, 0.8269], ["O", 0.761, 0.8925, 0.8121], ["O", 0.7725, 0.9978, 0.5525], ["O", 0.7943, 0.0621, 0.9424], ["Hf", 0.539, 0.9755, 0.8498], ["O", 0.4135, 0.0526, 0.597], ["Hf", 0.2506, 0.6971, 0.5936], ["Hf", 0.2705, 0.8476, 0.861], ["O", 0.1375, 0.5899, 0.6031], ["O", 0.2581, 0.1992, 0.6628], ["Hf", 0.2849, 0.6992, 0.9461]]}, "structure_after_r2scan": {"lattice_angstrom": [[13.113, 0.0, 0.0], [0.0, 13.113, 0.0], [0.0, 0.0, 33.406]], "sites_fractional": [["In", 0.9894, 0.9675, 0.4723], ["In", 0.1736, 0.2896, 0.5015], ["In", 0.9776, 0.5339, 0.5026], ["In", 0.2404, 0.69, 0.4984], ["In", 0.4659, 0.0181, 0.474], ["In", 0.7667, 0.2745, 0.5132], ["In", 0.4776, 0.4155, 0.4951], ["In", 0.7454, 0.7938, 0.4799], ["Sb", 0.0895, 0.3958, 0.4367], ["Sb", 0.3398, 0.1639, 0.442], ["Sb", 0.1472, 0.8505, 0.4419], ["Sb", 0.3816, 0.5911, 0.4478], ["Sb", 0.6398, 0.3511, 0.4471], ["Sb", 0.8695, 0.1337, 0.4468], ["Sb", 0.6022, 0.8897, 0.4326], ["Sb", 0.8584, 0.6321, 0.4442], ["In", 0.9942, 0.2429, 0.3923], ["In", 0.2504, 0.0021, 0.3946], ["In", 0.0006, 0.7485, 0.3943], ["In", 0.2454, 0.4931, 0.3933], ["In", 0.4957, 0.2444, 0.3931], ["In", 0.7548, 0.009, 0.3929], ["In", 0.4879, 0.7352, 0.3936], ["In", 0.7465, 0.4959, 0.3948], ["Sb", 0.125, 0.125, 0.3435], ["Sb", 0.375, 0.375, 0.3435], ["Sb", 0.125, 0.625, 0.3435], ["Sb", 0.375, 0.875, 0.3435], ["Sb", 0.625, 0.125, 0.3435], ["Sb", 0.875, 0.375, 0.3435], ["Sb", 0.625, 0.625, 0.3435], ["Sb", 0.875, 0.875, 0.3435], ["In", 0.0, 0.0, 0.2944], ["In", 0.25, 0.25, 0.2944], ["In", 0.0, 0.5, 0.2944], ["In", 0.25, 0.75, 0.2944], ["In", 0.5, 0.0, 0.2944], ["In", 0.75, 0.25, 0.2944], ["In", 0.5, 0.5, 0.2944], ["In", 0.75, 0.75, 0.2944], ["Sb", 0.125, 0.375, 0.2453], ["Sb", 0.375, 0.125, 0.2453], ["Sb", 0.125, 0.875, 0.2453], ["Sb", 0.375, 0.625, 0.2453], ["Sb", 0.625, 0.375, 0.2453], ["Sb", 0.875, 0.125, 0.2453], ["Sb", 0.625, 0.875, 0.2453], ["Sb", 0.875, 0.625, 0.2453], ["In", 0.0, 0.25, 0.1963], ["In", 0.25, 0.0, 0.1963], ["In", 0.0, 0.75, 0.1963], ["In", 0.25, 0.5, 0.1963], ["In", 0.5, 0.25, 0.1963], ["In", 0.75, 0.0, 0.1963], ["In", 0.5, 0.75, 0.1963], ["In", 0.75, 0.5, 0.1963], ["Sb", 0.125, 0.125, 0.1472], ["Sb", 0.375, 0.375, 0.1472], ["Sb", 0.125, 0.625, 0.1472], ["Sb", 0.375, 0.875, 0.1472], ["Sb", 0.625, 0.125, 0.1472], ["Sb", 0.875, 0.375, 0.1472], ["Sb", 0.625, 0.625, 0.1472], ["Sb", 0.875, 0.875, 0.1472], ["In", 0.0096, 0.9948, 0.0989], ["In", 0.2515, 0.2475, 0.0976], ["In", 0.0018, 0.4991, 0.098], ["In", 0.2499, 0.7512, 0.0964], ["In", 0.5038, 0.9979, 0.098], ["In", 0.7383, 0.2624, 0.0983], ["In", 0.5043, 0.4967, 0.0963], ["In", 0.7499, 0.75, 0.0981], ["Sb", 0.1223, 0.3709, 0.0477], ["Sb", 0.3755, 0.117, 0.0486], ["Sb", 0.1413, 0.8929, 0.0448], ["Sb", 0.3595, 0.6038, 0.0487], ["Sb", 0.6357, 0.3896, 0.0403], ["Sb", 0.8734, 0.1275, 0.0568], ["Sb", 0.6347, 0.8781, 0.0452], ["Sb", 0.8882, 0.6392, 0.0501], ["In", 0.95, 0.281, 0.0085], ["In", 0.2907, 0.9809, 0.9884], ["In", 0.0232, 0.7547, 0.0009], ["In", 0.1903, 0.5195, 0.9927], ["In", 0.5239, 0.2241, 0.0059], ["In", 0.7529, 0.0307, 0.0011], ["In", 0.4649, 0.7688, 0.0178], ["In", 0.7818, 0.525, 0.9933], ["O", 0.4952, 0.8025, 0.6784], ["O", 0.2905, 0.5826, 0.7182], ["Hf", 0.0607, 0.2783, 0.8433], ["O", 0.232, 0.9377, 0.8023], ["Hf", 0.8162, 0.5036, 0.5811], ["O", 0.1377, 0.8531, 0.6853], ["O", 0.2853, 0.4553, 0.6103], ["O", 0.1577, 0.6761, 0.9864], ["O", 0.1158, 0.9374, 0.8691], ["O", 0.6116, 0.068, 0.6028], ["O", 0.5188, 0.6044, 0.8415], ["Hf", 0.8416, 0.9098, 0.6364], ["O", 0.8971, 0.419, 0.9829], ["O", 0.7669, 0.6042, 0.9418], ["Mg", 0.4901, 0.3214, 0.6726], ["O", 0.9272, 0.7926, 0.6625], ["Mg", 0.8776, 0.9267, 0.5473], ["Hf", 0.3715, 0.1895, 0.9115], ["O", 0.9764, 0.8003, 0.9468], ["O", 0.7685, 0.1216, 0.6506], ["O", 0.2741, 0.3775, 0.5391], ["Hf", 0.8564, 0.1699, 0.9016], ["O", 0.6913, 0.5894, 0.5604], ["Hf", 0.0733, 0.1835, 0.6681], ["Hf", 0.5775, 0.53, 0.5985], ["Hf", 0.0581, 0.0789, 0.577], ["O", 0.9476, 0.0454, 0.7918], ["O", 0.8476, 0.4076, 0.5356], ["Hf", 0.0426, 0.4566, 0.6536], ["O", 0.3498, 0.6521, 0.6319], ["Hf", 0.9819, 0.3185, 0.5732], ["O", 0.5758, 0.6807, 0.6132], ["O", 0.1097, 0.6083, 0.7805], ["Hf", 0.2848, 0.2647, 0.7253], ["O", 0.9748, 0.5971, 0.658], ["O", 0.2829, 0.6024, 0.5546], ["O", 0.8953, 0.4878, 0.8912], ["O", 0.8897, 0.9778, 0.6871], ["O", 0.9218, 0.8974, 0.873], ["O", 0.6151, 0.3373, 0.7023], ["Hf", 0.4497, 0.7703, 0.6267], ["Hf", 0.3685, 0.6202, 0.8491], ["Hf", 0.9944, 0.8727, 0.7144], ["Mg", 0.4777, 0.1449, 0.7552], ["Hf", 0.1656, 0.5015, 0.741], ["Hf", 0.2057, 0.7379, 0.7859], ["O", 0.5771, 0.8531, 0.7466], ["O", 0.0024, 0.4264, 0.8266], ["O", 0.8928, 0.2994, 0.8701], ["O", 0.6153, 0.0987, 0.9874], ["Hf", 0.4442, 0.8481, 0.7783], ["O", 0.8659, 0.5716, 0.8191], ["O", 0.1355, 0.1332, 0.8196], ["O", 0.6963, 0.8708, 0.6169], ["O", 0.0827, 0.0409, 0.6405], ["Hf", 0.6215, 0.107, 0.9254], ["Hf", 0.1744, 0.4881, 0.5624], ["Hf", 0.8392, 0.4177, 0.8374], ["O", 0.8747, 0.8703, 0.4934], ["O", 0.1954, 0.9997, 0.5793], ["O", 0.1808, 0.4784, 0.6784], ["O", 0.0047, 0.3213, 0.6751], ["Hf", 0.3357, 0.5104, 0.6635], ["O", 0.9266, 0.2467, 0.9478], ["O", 0.3442, 0.7243, 0.8925], ["O", 0.5764, 0.2389, 0.7783], ["O", 0.5004, 0.3367, 0.8494], ["O", 0.2789, 0.5554, 0.9406], ["O", 0.8351, 0.4064, 0.7722], ["Hf", 0.7859, 0.5674, 0.7661], ["Hf", 0.6155, 0.9445, 0.5662], ["O", 0.7467, 0.0005, 0.7403], ["Hf", 0.5166, 0.1631, 0.5699], ["O", 0.6782, 0.8098, 0.5387], ["Hf", 0.2118, 0.4338, 0.9007], ["O", 0.4455, 0.447, 0.7906], ["O", 0.8087, 0.3031, 0.706], ["O", 0.1226, 0.5889, 0.5143], ["O", 0.87, 0.8058, 0.5869], ["O", 0.1315, 0.2397, 0.726], ["O", 0.4414, 0.2494, 0.6183], ["O", 0.647, 0.4763, 0.7738], ["O", 0.0725, 0.0045, 0.727], ["Hf", 0.9806, 0.6926, 0.609], ["Mg", 0.7671, 0.8925, 0.8699], ["O", 0.1005, 0.3922, 0.6043], ["Hf", 0.0321, 0.5781, 0.8338], ["O", 0.6632, 0.2235, 0.5602], ["Hf", 0.9452, 0.3269, 0.7348], ["Hf", 0.5742, 0.7149, 0.7148], ["Hf", 0.7802, 0.0547, 0.7988], ["O", 0.0929, 0.2059, 0.5443], ["O", 0.4388, 0.016, 0.7876], ["O", 0.3629, 0.9781, 0.8605], ["O", 0.1827, 0.8097, 0.9179], ["O", 0.3043, 0.6038, 0.794], ["O", 0.5019, 0.2124, 0.9446], ["O", 0.3579, 0.225, 0.7774], ["O", 0.2394, 0.0872, 0.7515], ["Hf", 0.7403, 0.8464, 0.7558], ["O", 0.3009, 0.3167, 0.9221], ["O", 0.005, 0.9977, 0.5331], ["O", 0.9579, 0.6782, 0.8737], ["O", 0.4911, 0.4738, 0.5544], ["O", 0.896, 0.6379, 0.7385], ["O", 0.1431, 0.5483, 0.8693], ["O", 0.3506, 0.9511, 0.5052], ["Hf", 0.2159, 0.9361, 0.7324], ["O", 0.3063, 0.8405, 0.6177], ["O", 0.0999, 0.7972, 0.607], ["O", 0.7218, 0.755, 0.6986], ["O", 0.1078, 0.8242, 0.7557], ["Mg", 0.7284, 0.4039, 0.6727], ["O", 0.086, 0.3314, 0.8985], ["O", 0.9601, 0.1629, 0.7143], ["O", 0.34, 0.4749, 0.8625], ["Hf", 0.9687, 0.3948, 0.9276], ["O", 0.4562, 0.2793, 0.537], ["O", 0.5104, 0.1315, 0.8786], ["Hf", 0.3512, 0.1197, 0.6499], ["O", 0.0555, 0.4079, 0.5314], ["O", 0.0128, 0.2033, 0.6133], ["O", 0.3535, 0.8247, 0.978], ["O", 0.3346, 0.1945, 0.8513], ["O", 0.7095, 0.5143, 0.8578], ["O", 0.0031, 0.1436, 0.8796], ["O", 0.6995, 0.2076, 0.8914], ["O", 0.4923, 0.5842, 0.7002], ["O", 0.4202, 0.1758, 0.6994], ["O", 0.8985, 0.0134, 0.6002], ["Hf", 0.0712, 0.1267, 0.7635], ["O", 0.7021, 0.3359, 0.8251], ["O", 0.7548, 0.5342, 0.7024], ["O", 0.4734, 0.4498, 0.6322], ["O", 0.2002, 0.345, 0.8405], ["Mg", 0.6203, 0.7214, 0.83], ["Hf", 0.765, 0.1236, 0.5902], ["Hf", 0.9965, 0.0177, 0.8484], ["Hf", 0.333, 0.9337, 0.5608], ["Hf", 0.8051, 0.623, 0.8859], ["O", 0.3154, 0.8233, 0.7445], ["Hf", 0.1764, 0.9199, 0.6357], ["O", 0.9285, 0.6018, 0.5618], ["O", 0.3647, 0.3794, 0.6962], ["O", 0.3114, 0.0749, 0.9411], ["O", 0.283, 0.9957, 0.6742], ["Hf", 0.7202, 0.7316, 0.5875], ["O", 0.7752, 0.1829, 0.763], ["O", 0.0949, 0.4649, 0.948], ["O", 0.5354, 0.0454, 0.5306], ["O", 0.6219, 0.9701, 0.8956], ["O", 0.7278, 0.7457, 0.8699], ["O", 0.8319, 0.064, 0.8565], ["O", 0.2588, 0.7971, 0.5458], ["O", 0.8093, 0.6384, 0.6225], ["O", 0.8875, 0.835, 0.7507], ["Hf", 0.3927, 0.3729, 0.5825], ["O", 0.0252, 0.456, 0.7267], ["Hf", 0.603, 0.2245, 0.84], ["O", 0.6327, 0.0771, 0.8205], ["Hf", 0.3446, 0.3443, 0.8217], ["Hf", 0.6926, 0.3216, 0.7538], ["O", 0.9953, 0.255, 0.7857], ["O", 0.249, 0.3888, 0.7629], ["O", 0.8663, 0.2121, 0.559], ["O", 0.4787, 0.868, 0.5799], ["O", 0.6948, 0.6942, 0.7759], ["Hf", 0.4144, 0.561, 0.7526], ["O", 0.5325, 0.846, 0.8289], ["O", 0.6938, 0.448, 0.6174], ["O", 0.4815, 0.6941, 0.7652], ["Hf", 0.8403, 0.6533, 0.6853], ["Hf", 0.293, 0.0801, 0.8111], ["O", 0.3398, 0.7765, 0.8202], ["Hf", 0.816, 0.1132, 0.706], ["O", 0.9085, 0.4162, 0.6144], ["O", 0.1446, 0.7527, 0.84], ["Hf", 0.0315, 0.8043, 0.8931], ["Hf", 0.5807, 0.4629, 0.8272], ["O", 0.7482, 0.9051, 0.8106], ["O", 0.7492, 0.0094, 0.5501], ["O", 0.7782, 0.0731, 0.9413], ["Hf", 0.522, 0.9881, 0.8497], ["O", 0.3919, 0.0664, 0.5941], ["Hf", 0.2322, 0.705, 0.5938], ["Hf", 0.2551, 0.8619, 0.8622], ["O", 0.1156, 0.6014, 0.6023], ["O", 0.2321, 0.2055, 0.6616], ["Hf", 0.2716, 0.7132, 0.946]]}, "definitions": "The barrier for holes is the channel's valence edge less the insulator's, and that for electrons is the insulator's conduction edge less the channel's. By our own rule, the glass's valence edge passes over one filled level for every 20 anions, which in oxides usually puts it 0.2 to 0.7 eV under the highest, and with nitrogen can put it further. Its conduction edge passes over up to as many empty levels that are spread over fewer than ten atoms.", "notes_on_the_results": {"caveats": ["The channel has next to no gap in this calculation, and any that the real one has would lower the barrier for electrons."]}, "run_times": ["r²SCAN and HSE06 on the channel's crystal in our DFT code (8 atoms): 59 s on 16 vCPUs (AMD EPYC).", "melt, quench and vibrations of the glass with PET-MAD, 6 runs (104 atoms): 1,799 to 2,653 s each on 4 vCPUs (AMD EPYC).", "r²SCAN relaxation of the glass in our DFT code, 6 runs (104 atoms): 200 to 712 s each on 16 vCPUs (AMD EPYC).", "levels of the glass in our DFT code, once with HSE06 and twice with dielectric-dependent PBE0, 6 runs (104 atoms): 451 to 629 s each on 16 vCPUs (AMD EPYC).", "melt and quench of the insulator on the channel with PET-MAD, 10 runs (277 atoms): 995 to 1,517 s each on 16 vCPUs (AMD EPYC).", "r²SCAN relaxation of the stack in our DFT code, 10 runs (277 atoms): 444 to 1,409 s each on 16 vCPUs (AMD EPYC, Intel Xeon)."]}